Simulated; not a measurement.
{"formula": "K4CdAsP", "space_group": "R3m", "property": "spin–orbit splittings at the band edges", "method": {"name": "r²SCAN with spin–orbit coupling", "program": "dft", "known_error": "In our tests on 11 semiconductors with no atom heavier than tellurium, r²SCAN's split-off energies were typically 5% under the measured ones (in Carrier and Wei, arXiv:cond-mat/0403409), while its gaps are usually too narrow, and its spin splittings have had only one test against measurement (Sakano et al., arXiv:1205.3005)."}, "notes": ["The bands, and so the gap, were made self-consistent with spin–orbit coupling, with no atom moved.", "Coordinates of k are in the reciprocal axes of the conventional cell."], "caution": "The crystal's structure or ground state is in some doubt; see the notes after the results.", "values": {"r²SCAN_gap_without_the_coupling_eV": 1.1, "r²SCAN_gap_with_the_coupling_eV": 1.1, "valence_top_at": "zone-boundary point k = (0, 0.5, 1)", "conduction_bottom_at": "Γ", "valence_spin_splitting_meV": 0, "valence_spin_splitting_coefficient_α_eV_Å": "under 0.05", "conduction_spin_splitting_meV": 0, "conduction_spin_splitting_coefficient_α_eV_Å": "under 0.05"}, "structure": {"cell": {"a": 5.69, "c": 27.307}, "sites": [["K", "3a", 0, 0, 0], ["K", "3a", 0, 0, 0.1814], ["K", "3a", 0, 0, 0.3979], ["K", "3a", 0, 0, 0.5841], ["Cd", "3a", 0, 0, 0.7894], ["As", "3a", 0, 0, 0.88], ["P", "3a", 0, 0, 0.7019]], "relaxed_in": "r²SCAN+rVV10", "starting_structure": "a calculated one from the Open Quantum Materials Database"}, "ground_state": {"method": "r²SCAN+rVV10", "program": "dft", "energy_above_hull_meV_per_atom": 0, "magnetic_order": "none"}, "notes_on_the_results": {"notes": ["Without the coupling, neither edge is a threefold level that lies clear of the other bands, so no split-off energy is given.", "Spins at the valence edge: the band's two branches lie within 1 meV of each other. Near the zone-boundary point k = (0, 0.5, 1) they have no splitting that is linear in k, or one with a coefficient under 0.05 eV Å. The fit gives about 0.041, which is too small to be resolved here.", "Spins at the conduction edge: the band's two branches lie within 1 meV of each other. Near Γ they have no splitting that is linear in k, or one with a coefficient under 0.05 eV Å. The fit gives about 0.049, which is too small to be resolved here.", "The remaining notes are on the crystal's structure and ground state.", "At its size, the gap in r²SCAN+rVV10 is typically 20 to 40% too narrow, by our tests, and can be under half the real one."]}, "run_times": {"this_property": ["r²SCAN single point, 2 runs (7 atoms): 11 s (32 k-points) and 14 s (196 k-points) on 4 vCPUs (Intel Xeon).", "r²SCAN single point with band energies, 2 runs (7 atoms, 32 k-points): 16 s (bands at 21 k-points) and 23 s (bands at 47 k-points) on 4 vCPUs (Intel Xeon).", "r²SCAN+SOC single point with band energies (7 atoms, 32 k-points, with a search for the band edges over many further k-points): 26 s on 16 vCPUs (Intel Xeon).", "Together these used 11 vCPU-minutes."]}}